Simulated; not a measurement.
{"formula": "La3CoPd", "space_group": "P2_1/c", "property": "plasma frequency and Fermi velocity", "method": {"name": "r²SCAN", "program": "The DFT code and BoltzTraP2 26.3.1", "known_error": "In our tests on 28 metals, its plasma frequencies missed the measured ones by 13% in the median and were mostly too high, most of all in the magnets Fe and FeSn, at 1.7 and 2.6 times the measured."}, "notes": ["BoltzTraP2 interpolated the bands from 2270 irreducible k-points. The sums over the Fermi surface are at 300 K, without spin–orbit coupling. The plasma frequency is Drude's, unscreened. All electrons are taken to have one mean free path λ, which isn't calculated. Correlations that make electrons heavier are left out.", "The remaining notes are on the crystal's structure and ground state.", "r²SCAN puts the magnetic metals Cr, Fe and Co too low in energy beside many of their compounds, so one that has been made can seem unstable, most of all where that element is among its competing phases."], "values": {"plasma_frequency_eV": 1.82, "rms_fermi_velocity_1e5_m_per_s": 2.06, "resistivity_times_mean_free_path_1e-16_ohm_m2": 32.7, "lowest_plasma_frequency_eV": 1.63, "highest_plasma_frequency_eV": 1.99, "resistivity_times_mean_free_path_along_best_axis_1e-16_ohm_m2": 28.2, "resistivity_times_mean_free_path_along_worst_axis_1e-16_ohm_m2": 40.4}, "structure": {"cell": {"a": 7.354, "b": 7.181, "c": 11.466, "beta": 119.22}, "sites": [["La", "4e", 0.0994, 0.188, 0.2472], ["La", "4e", 0.2917, 0.5205, 0.0763], ["La", "4e", 0.3237, 0.4908, 0.5532], ["Co", "4e", -0.0084, 0.6938, 0.5462], ["Pd", "4e", 0.3204, 0.7015, 0.8132]], "relaxed_in": "r²SCAN", "starting_structure": "a calculated one from the Alexandria database"}, "ground_state": {"method": "r²SCAN", "program": "dft", "energy_above_hull_meV_per_atom": 74, "magnetic_order": "none"}, "notes_on_the_results": {"notes": ["The plasma frequency is 1.99 eV at 13° from a, 1.82 along b and 1.63 at 13° from the normal to the ab plane, with a root mean square of 1.82. On their own k-mesh, these sums have 0.79 states per eV and atom at the Fermi level.", "The resistivity times λ is 28.2 × 10⁻¹⁶ Ω m² at 12° from the normal to the bc plane, 31.6 along b and 40.4 at 12° from c, with a harmonic mean of 32.7."]}, "run_times": {"this_property": ["r²SCAN single point with band energies, 13 runs (20 atoms, 90 k-points): from 45 s (bands at 320 k-points) to 3.6 min (bands at 568 k-points) on 16 vCPUs, summing to 23 min.", "BoltzTraP2, band interpolation and Boltzmann transport, 5 runs (20 atoms): from 2 s (11 bands, 48 irreducible k-points) to 28 s (14 bands, 2,270 irreducible k-points) on 4 vCPUs (AMD EPYC), summing to 40 s.", "Together these used 6.3 vCPU-hours."]}}